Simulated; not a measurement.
{"formula": "Ca3Ti2O7", "space_group": "Cmc2_1", "property": "point defect", "of": {"defect": "Ca on Ti's site"}, "method": {"name": "r²SCAN supercell at one k-point, searched from several starting structures in PBEsol, corrected for its size, and set against HSE06's band edges", "program": "VASP 6.6.1, with our DFT code for the band edges and the permittivity, and pydefect 0.10.1 for the correction", "known_error": "This sort of defect wasn't checked systematically, but donors' levels deeper than 0.1 eV were 0.4 eV from measured ones on average, and anion vacancies' 0.6 eV, and localised holes were up to 0.8 eV too deep; formation energies were 0.5 eV off for Schottky and Frenkel pairs, nearly all in halides, and a like calculation of neutral oxygen vacancies was 0.8 eV off."}, "notes": ["Charges from +4 to −2 were calculated, in a supercell of 96 atoms whose images lie 10.9 Å apart. There, at one mean-value k-point, away from Γ, VASP relaxed 22 defect structures with PBEsol, and then, with r²SCAN, the best at each charge that the defect held. A relaxation stops, often at its first step in the second functional, once it is predicted to gain under 4 meV more in the first or 8 meV in the second, and that gain is counted. One that runs out of steps may have up to 50 meV left. The size correction (after Kumagai and Oba) uses a static permittivity of 25 to 100 by axis.", "This Ca has no valence electron left to give once the defect's charge is −2, so at +2 the further holes are on the host's atoms, some of which may have formed a new bond. Only the nearest neighbours are listed, so longer bonds may be left out. In such a compound of Ti, HSE06's gap may be too wide as well as too narrow, and the levels' depths err with it. The edges' error also passes into the formation energies of charged states, and of those with a shallow or localised carrier.", "The remaining notes are on the crystal's structure and ground state.", "The gap in r²SCAN is typically 20 to 30% too narrow, by our tests."], "caution": "Some of these results are doubtful; see the notes after them.", "structure": {"cell": {"a": 19.385, "b": 5.406, "c": 5.451}, "sites": [["Ca", "4a", 0, 0.2462, 0], ["Ca", "8b", 0.1876, 0.2415, 0.0761], ["Ti", "8b", 0.0996, 0.2499, 0.5438], ["O", "4a", 0, 0.3215, 0.5516], ["O", "8b", 0.0843, 0.0388, 0.2446], ["O", "8b", 0.1121, 0.4601, 0.824], ["O", "8b", 0.1976, 0.1861, 0.5164]], "relaxed_in": "r²SCAN", "starting_structure": "a calculated one from the Materials Project"}, "values": {"host_band_gap_eV": 4.06, "stable_charges": null, "transition_levels": [{"charges": "0/-1", "above_valence_band_eV": null, "below_conduction_band_eV": null}, {"charges": "-1/-2", "above_valence_band_eV": 1.31, "below_conduction_band_eV": 2.75, "kind": "hole localised at the defect"}], "formation_energy_with_fermi_level_at_valence_band_top_eV": {"0": null, "-1": 4.79, "-2": 6.09}, "formation_energy_with_fermi_level_in_mid_gap_eV": 2.03, "growth_for_these_energies": {"favours_the_defect": "most", "chemical_potentials_from_elements_at_0_K_eV": {"Ca": -5.37, "Ti": -8.57}, "in_equilibrium_with": ["the phases into which the crystal would decompose, in its place", "O₂ gas at 1000 K and 1 bar", "solid Ca₂TiO₄ (structure by analogy)"]}, "opposite_growth": {"chemical_potentials_from_elements_at_0_K_eV": {"Ca": -1.31, "Ti": -0.45}, "in_equilibrium_with": ["the phases into which the crystal would decompose, in its place", "solid CaTiO₃ from the Materials Project", "solid TiO from the Materials Project"], "adds_to_formation_energy_eV": 4.06}, "unpaired_electrons": {"-1": 1, "-2": 0}, "capture_of_a_carrier": {"charge_before": -1, "captures": "electron", "zero_phonon_line_eV": 2.75, "relaxation_energy_eV": 0.99, "mean_phonon_energy_meV": 52, "huang_rhys_factor": 19.0, "classical_barrier_to_nonradiative_capture_eV": 0.79, "emission_peak_if_radiative_eV": 1.77, "emission_width_at_300_K_eV": 0.61}}, "ground_state": {"method": "r²SCAN", "program": "our DFT code", "energy_above_hull_meV_per_atom": 11, "magnetic_order": "none"}, "notes_on_the_results": {"notes": ["Aligned by the mean electrostatic potential, HSE06's valence-band top lies 0.70 eV below r²SCAN's, and its conduction-band bottom 0.47 eV above r²SCAN's, whose gap is 2.89 eV with the supercell's settings. Unless it is said below, a deep level stays put while those edges move, so its depth changes by that edge's shift.", "At the level (−1/−2) the hole is localised on a single O (one with 4 Ca neighbours). Its energy is taken from the orbital that it empties, in the distorted cell with that orbital filled, since r²SCAN would spread it out, and moves with the valence-band top from r²SCAN to HSE06.", "At a charge of −2, it has 6 O at 2.17 to 2.23 Å, where Ti had 6 O at 1.92 to 2.01 Å. At a charge of +2, it has 6 O at 2.15 to 2.36 Å, where Ti had 6 O at 1.92 to 2.01 Å, and one O atom has moved 2.2 Å off its site. At a charge of −1 the defect has the localised hole. 79% of its orbital is on one O. The O's 4 bonds to Ca, of 2.15 to 2.32 Å, lengthen by between 0.09 and 0.15 Å.", "These energies put the crystal 11 meV per atom above its competing phases of other formulas, which is within the functional's error, so it is taken as level with them, which narrows the chemical potentials' range or fixes them.", "At a charge of −1 the defect can capture an electron from the conduction-band bottom, which frees 2.75 eV. The atoms then move, by 2.9 amu^½ Å in mass-weighted distance, and give 0.99 eV to phonons, so the emission peaks at 1.77 eV. Of that relaxation, 0.33 eV is the correction for the cell's size, mostly for the ions' polarisation beyond it. The motion and its forces are only those within the cell. By the forces that set off that motion, the phonons' mean energy is 52 meV, and so the Huang–Rhys factor is 19. That makes the band 0.53 eV wide at half its height in the cold, and 0.61 eV at 300 K. The two states' parabolas cross 0.79 eV up, which is the classical barrier to capture without light. Any error in HSE06's gap passes into these energies. Stiff modes rule the phonons' mean energy, so the Huang–Rhys factor is a lower bound. In our tests in GaN, this method's emission peaks were 0.15 to 0.9 eV too low.", "These further numbers aren't settled. States at a charge of +3 and +1 aren't counted, since this method can't put a further, loosely held hole on the same footing as the trapped first one. If they are counted, then by r²SCAN's own states, at +3, +2, +1, 0, −1 and −2, without the trapped one, (0/−1) lies 0.08 eV inside the valence band, (+3/−1) lies 0.86 eV above the valence-band top and the metastable (+2/+1) lies 1.29 eV above the valence-band top.", "By this method a hole also traps itself in the perfect crystal, by 0.65 eV, so no more than the rest of its depth binds it to the defect. Whether a charge more positive than 0 is stable isn't known, since that turns on an energy that this method can't give.", "These numbers aren't settled, and are only for information. The charges that came out stable are +2, −1 and −2. With the Fermi level at the valence-band top, the formation energy came out at 2.65 eV at a charge of +2 and 4.77 eV or less at 0. A bound isn't a run's energy, but that of the next charge with a weakly bound carrier added. Counted from the valence-band top, the runs put the level (+2/−1) at 0.71 eV.", "O₂ is taken as no richer than at 1000 K and 1 bar, and all else is at 0 K. With the Fermi level less than 1.02 eV below the conduction-band bottom its energy is below zero, so it would form until it had pushed the Fermi level back."]}, "run_times": {"this_property": ["Our DFT code, r²SCAN single point (24 atoms, 36 k-points): 16 s on 4 vCPUs (AMD EPYC).", "Our DFT code, HSE06 single point with band energies (24 atoms, 36 k-points, bands at 3 k-points): 1.9 min on 16 vCPUs (AMD EPYC).", "Our DFT code, r²SCAN single point with band energies (24 atoms, 72 k-points, bands at 4 k-points): 28 s on 4 vCPUs (AMD EPYC).", "Our DFT code, r²SCAN DFPT Γ-point phonons, permittivity and Born charges with their ground state (24 atoms, 75 k-points, further k-points of its own for the field's response): 2.0 min on 16 vCPUs (AMD EPYC).", "pydefect, finite-size charge corrections, 32 runs: 2 to 8 s each on 4 vCPUs, summing to 2.0 min.", "Its runs, timed or not, include those on the perfect crystal, and any on an element, but not those behind its hull of competing phases."]}}